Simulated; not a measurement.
{"formula": "BaAg2Nb2O7", "space_group": "Imm2", "property": "band gap under pressure", "method": {"name": "r²SCAN, from cells of slightly less and more volume with the shape and atoms relaxed, at 0 K", "program": "dft", "known_error": "In our tests of r²SCAN on nine mostly stiff crystals without moments, the gap's dE/d ln V was on average 1.0 eV from the measured one and its dE/dP 7 meV per GPa, though a soft crystal's error per GPa can be many times that."}, "notes": ["The remaining notes are on the crystal's structure and ground state.", "r²SCAN puts Cu's and Ag's filled d levels too high, so such a compound's gap is typically 0.8 to 1.5 eV too narrow, and can close."], "values": {"gap_slope_with_pressure_meV_per_GPa": 9.6, "gap_slope_with_log_volume_eV": -1.11, "least_direct_gap_slope_with_log_volume_eV": -1.11, "hydrostatic_bulk_modulus_GPa": 115}, "structure": {"cell": {"a": 3.979, "b": 21.603, "c": 4.034}, "sites": [["Ag", "4d", 0, 0.2298, 0], ["Ba", "2a", 0, 0, 0.3358], ["Nb", "4d", 0, 0.401, 0.3511], ["O", "2b", 0, 0.5, 0.321], ["O", "4d", 0, 0.0915, 0.8177], ["O", "4d", 0, 0.3138, 0.3217], ["O", "4d", 0, 0.4089, 0.8171]], "relaxed_in": "r²SCAN", "starting_structure": "a calculated one from the Alexandria database"}, "ground_state": {"method": "r²SCAN", "program": "dft", "energy_above_hull_meV_per_atom": 65, "band_gap_eV": 1.8, "magnetic_order": "none"}, "notes_on_the_results": {"notes": ["With 2% less and more volume (steps of 0.02 in ln V), and the shape and atoms relaxed, the pressure changes by +2.50 and −2.11 GPa, which is a bulk modulus of 115 GPa. Each 1% of volume changes a by 0.11%, b by 0.26% and c by 0.64%.", "The r²SCAN gap changes by +23 meV when squeezed and by −21 meV when stretched, so dE/d ln V is −1.11 eV and dE/dP is 9.6 meV per GPa.", "The gap stays direct, so the least direct gap has nearly the same slope."]}, "run_times": {"this_property": ["r²SCAN relaxation in a fixed cell, 8 runs (12 atoms, 240 k-points): from 13 s (5 steps) to 32 s (6 steps) on 16 vCPUs (AMD EPYC), summing to 2.8 min.", "r²SCAN single point with band energies, 3 runs (12 atoms, 64 k-points, bands at 41 k-points): 15 to 18 s each on 4 vCPUs (AMD EPYC), summing to 49 s.", "Together these used 48 vCPU-minutes."]}}